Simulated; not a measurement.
{"formula": "YAu4Sn2", "space_group": "R-3m", "property": "Mössbauer parameters", "of": {"nucleus": "119Sn"}, "method": {"name": "r²SCAN", "program": "dft", "known_error": "In our tests its isomer shifts missed 27 measured ones by 0.12 mm/s on average, and its splittings were typically a quarter off, and too large for tin(II)."}, "notes": ["The parameters are for atoms at rest. Velocities are for the γ ray of 23.87 keV. The splitting has the sign of eQVzz, for the excited level's tabulated quadrupole moment Q of −132 mb (Stone, IAEA, INDC(NDS)-0833, 2021).", "The isomer shift is against CaSnO₃ or SnO₂, from the density at the nucleus by a straight line that is fitted to the measured shifts of 27 sites. How well it ranks similar crystals hasn't been tested.", "Spin–orbit coupling is left out, which can move the gradients at and beside Au and Sn. In our tests it moved some heavy elements' by next to nothing, and Bi's in Bi₂Se₃ by over half."], "values": {"sites": {"Sn": {"isomer_shift_mm_per_s": 1.8, "quadrupole_splitting_mm_per_s": 0.04}}}, "structure": {"cell": {"a": 4.616, "c": 25.097}, "sites": [["Y", "3a", 0, 0, 0], ["Au", "6c", 0, 0, 0.1346], ["Au", "6c", 0, 0, 0.3936], ["Sn", "6c", 0, 0, 0.2438]], "relaxed_in": "r²SCAN", "starting_structure": "a calculated one from the Alexandria database"}, "ground_state": {"method": "r²SCAN", "program": "dft", "energy_above_hull_meV_per_atom": 91, "magnetic_order": "none"}, "notes_on_the_results": {"notes": ["At Sn, a coarser mesh of k-points changes the quadrupole splitting by 0.02 mm/s.", "So its gradient, in 10²¹ V/m², isn't given as a value: Vzz = −0.53 along c (towards a neighbouring Au) and η = 0.", "By Löwdin's projections, Sn's valence shell holds 1.54 s and 3.10 p electrons, of which the p orbital along the axis of Vzz holds 1.05 electrons, and the two across it 1.03 each on average. These counts move charge from anions to cations, so they compare only between sites with like neighbours, and to about 0.03 electron. In our tests an imbalance of under 0.2 electron followed the gradient poorly. In a few test crystals an s electron was worth about +3.6 mm/s of shift, and a p electron −0.4."]}, "run_times": {"this_property": ["r²SCAN single point with electric field gradients (7 atoms, 2,916 k-points): 32 s on 16 vCPUs (Intel Xeon).", "r²SCAN single point with electric field gradients (7 atoms, 1,372 k-points): 37 s on 4 vCPUs (Intel Xeon).", "r²SCAN single point (7 atoms, 578 k-points): 15 s on 4 vCPUs (AMD EPYC).", "Together these used 12 vCPU-minutes."]}}